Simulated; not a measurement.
{"material": "amorphous Al₀.₈In₀.₂O₁.₅ on GaN", "family": "amorphous insulators on GaN and silicon carbide", "design": {"channel": "GaN", "host": "Al", "guest": "In", "share": 0.2, "nitrogen": 0}, "what": "one periodic stack of amorphous Al₀.₈In₀.₂O₁.₅ and GaN(0001), with two interfaces", "formula": "Al40Ga120In10H18N120O84", "method": "Quenched from the melt with the learned potential PET-MAD, and partly relaxed in r²SCAN with the channel's inner planes held. The barriers use this stack's line-up, HSE06 edges for the channel, and dielectric-dependent PBE0 edges for the vibrating glass. The channel is two mirrored halves, whose backs are capped with hydrogen and face each other across a gap.", "check_against_measurements": {"summary": "Barriers for holes were compared with 18 photoemission values from three groups, mostly of simple oxides on GaN. A change of insulator within one group's values was 0.63 eV off, against 1.03 eV for predicting no change, but among the metal oxides alone it was hardly better than predicting no change. Barriers for electrons failed the same check (1.6 eV off, no better than no change), and oxynitrides, the interface's own dipole and the other properties are unchecked.", "properties": {"barrier for holes": {"bar": "missed, with an error in a change of 0.63 eV, where 0.5 was allowed and predicting no change gives 1.03", "least_change_taken_as_resolved": "0.65 eV"}}, "failed": {"barrier for electrons": "an error in a change of 1.63 eV, against a bar of 0.50 and 1.60 for predicting no change"}}, "known_limit": "Against 12 measured cases on GaN and SiC, ten of this method's conduction edges were within about 0.8 eV, as often high as low. MgO's was about 3 eV too low, and that of an oxide of Al and Ti 1.5 eV too high. So a change in the barrier for electrons between insulators was no better than predicting none.", "caveats": ["By our own rule, a cell is partly crystallised if its cations' strongest Bragg peak is over half a perfect crystal's. Glassy ones have 0.15 to 0.4 of it, and some lie between.", "The hybrid's gaps of these glasses can miss those of real films by about 2 eV either way. Silica's is 9.9 eV against a measured 8.9 (Afanas'ev and Stesmans, 2000), and MgO's barriers on GaN are 2.3 eV for holes and 0.1 for electrons, against a measured 1.2 and 2.8 (Supardan and colleagues, 2019)."], "against_photoemission": "This very pair wasn't compared. In the check's Al₂O₃ on GaN, the insulator's conduction edge over the channel's valence edge is 0.13 eV above the median of 3 series of measurements (whose values span 0.8 eV), and the barrier for holes is within 0.1 eV of the median of 2 series of measurements (whose values span 0.8 eV). This design may miss by another amount.", "quench_ps": 14.1, "partly_crystallised": false, "strongest_bragg_peak_of_the_cations": 0.181, "barriers_ev": {"electrons": 0.98, "holes": 1.441}, "r2scan_gap_at_one_k_point_ev": 2.215, "largest_force_left_ev_angstrom": 0.062, "structure_from_learned_potential": {"lattice_angstrom": [[9.567, 5.524, 0.0], [-9.567, 5.524, 0.0], [0.0, 0.0, 46.189]], "sites_fractional": [["Ga", 0.0021, 0.5005, 0.6079], ["Ga", 0.1726, 0.8314, 0.6084], ["Ga", 0.0018, 0.0042, 0.606], ["Ga", 0.179, 0.3384, 0.6081], ["Ga", 0.3381, 0.6624, 0.6085], ["Ga", 0.3343, 0.1626, 0.6063], ["Ga", 0.5041, 0.4982, 0.6045], ["Ga", 0.6748, 0.8355, 0.6051], ["Ga", 0.5027, 0.0037, 0.6105], ["Ga", 0.6708, 0.3275, 0.6078], ["Ga", 0.8334, 0.6638, 0.607], ["Ga", 0.838, 0.1637, 0.6067], ["N", 0.1715, 0.6648, 0.5943], ["N", 0.337, 0.9975, 0.5936], ["N", 0.1724, 0.1696, 0.5926], ["N", 0.3389, 0.5016, 0.5921], ["N", 0.5028, 0.8353, 0.5963], ["N", 0.5037, 0.3287, 0.5942], ["N", 0.6708, 0.6661, 0.5918], ["N", 0.8369, 0.0005, 0.5911], ["N", 0.6684, 0.1623, 0.5935], ["N", 0.8348, 0.4979, 0.5934], ["N", 0.0038, 0.8331, 0.5957], ["N", 0.0071, 0.3348, 0.5954], ["Ga", 0.1674, 0.6664, 0.5517], ["Ga", 0.3342, 0.9995, 0.5514], ["Ga", 0.1675, 0.1676, 0.5509], ["Ga", 0.3333, 0.5002, 0.5506], ["Ga", 0.4999, 0.8341, 0.5522], ["Ga", 0.5007, 0.3322, 0.5513], ["Ga", 0.6675, 0.6668, 0.5503], ["Ga", 0.8339, 0.0004, 0.5501], ["Ga", 0.6662, 0.1655, 0.5515], ["Ga", 0.8333, 0.4994, 0.5513], ["Ga", 0.0007, 0.8333, 0.5519], ["Ga", 0.0012, 0.3336, 0.552], ["N", 0.0, 0.5, 0.5374], ["N", 0.1667, 0.8333, 0.5374], ["N", 0.0, 0.0, 0.5374], ["N", 0.1667, 0.3333, 0.5374], ["N", 0.3333, 0.6667, 0.5374], ["N", 0.3333, 0.1667, 0.5374], ["N", 0.5, 0.5, 0.5374], ["N", 0.6667, 0.8333, 0.5374], ["N", 0.5, 0.0, 0.5374], ["N", 0.6667, 0.3333, 0.5374], ["N", 0.8333, 0.6667, 0.5374], ["N", 0.8333, 0.1667, 0.5374], ["Ga", 0.0, 0.5, 0.495], ["Ga", 0.1667, 0.8333, 0.495], ["Ga", 0.0, 0.0, 0.495], ["Ga", 0.1667, 0.3333, 0.495], ["Ga", 0.3333, 0.6667, 0.495], ["Ga", 0.3333, 0.1667, 0.495], ["Ga", 0.5, 0.5, 0.495], ["Ga", 0.6667, 0.8333, 0.495], ["Ga", 0.5, 0.0, 0.495], ["Ga", 0.6667, 0.3333, 0.495], ["Ga", 0.8333, 0.6667, 0.495], ["Ga", 0.8333, 0.1667, 0.495], ["N", 0.1667, 0.6667, 0.4811], ["N", 0.3333, 1.0, 0.4811], ["N", 0.1667, 0.1667, 0.4811], ["N", 0.3333, 0.5, 0.4811], ["N", 0.5, 0.8333, 0.4811], ["N", 0.5, 0.3333, 0.4811], ["N", 0.6667, 0.6667, 0.4811], ["N", 0.8333, 1.0, 0.4811], ["N", 0.6667, 0.1667, 0.4811], ["N", 0.8333, 0.5, 0.4811], ["N", 0.0, 0.8333, 0.4811], ["N", 1.0, 0.3333, 0.4811], ["Ga", 0.1667, 0.6667, 0.4388], ["Ga", 0.3333, 1.0, 0.4388], ["Ga", 0.1667, 0.1667, 0.4388], ["Ga", 0.3333, 0.5, 0.4388], ["Ga", 0.5, 0.8333, 0.4388], ["Ga", 0.5, 0.3333, 0.4388], ["Ga", 0.6667, 0.6667, 0.4388], ["Ga", 0.8333, 1.0, 0.4388], ["Ga", 0.6667, 0.1667, 0.4388], ["Ga", 0.8333, 0.5, 0.4388], ["Ga", 0.0, 0.8333, 0.4388], ["Ga", 1.0, 0.3333, 0.4388], ["N", 0.0, 0.5, 0.4249], ["N", 0.1667, 0.8333, 0.4249], ["N", 0.0, 0.0, 0.4249], ["N", 0.1667, 0.3333, 0.4249], ["N", 0.3333, 0.6667, 0.4249], ["N", 0.3333, 0.1667, 0.4249], ["N", 0.5, 0.5, 0.4249], ["N", 0.6667, 0.8333, 0.4249], ["N", 0.5, 0.0, 0.4249], ["N", 0.6667, 0.3333, 0.4249], ["N", 0.8333, 0.6667, 0.4249], ["N", 0.8333, 0.1667, 0.4249], ["Ga", 0.0, 0.5, 0.3825], ["Ga", 0.1667, 0.8333, 0.3825], ["Ga", 0.0, 0.0, 0.3825], ["Ga", 0.1667, 0.3333, 0.3825], ["Ga", 0.3333, 0.6667, 0.3825], ["Ga", 0.3333, 0.1667, 0.3825], ["Ga", 0.5, 0.5, 0.3825], ["Ga", 0.6667, 0.8333, 0.3825], ["Ga", 0.5, 0.0, 0.3825], ["Ga", 0.6667, 0.3333, 0.3825], ["Ga", 0.8333, 0.6667, 0.3825], ["Ga", 0.8333, 0.1667, 0.3825], ["N", 0.1667, 0.6667, 0.3687], ["N", 0.3333, 1.0, 0.3687], ["N", 0.1667, 0.1667, 0.3687], ["N", 0.3333, 0.5, 0.3687], ["N", 0.5, 0.8333, 0.3687], ["N", 0.5, 0.3333, 0.3687], ["N", 0.6667, 0.6667, 0.3687], ["N", 0.8333, 1.0, 0.3687], ["N", 0.6667, 0.1667, 0.3687], ["N", 0.8333, 0.5, 0.3687], ["N", 0.0, 0.8333, 0.3687], ["N", 1.0, 0.3333, 0.3687], ["H", 0.3333, 1.0, 0.3466], ["H", 0.1667, 0.1667, 0.3466], ["H", 0.3333, 0.5, 0.3466], ["H", 0.5, 0.8333, 0.3466], ["H", 0.6667, 0.6667, 0.3466], ["H", 0.6667, 0.1667, 0.3466], ["H", 0.8333, 0.5, 0.3466], ["H", 0.0, 0.8333, 0.3466], ["H", 1.0, 0.3333, 0.3466], ["Ga", 0.0069, 0.4997, 0.001], ["Ga", 0.1675, 0.8324, 0.002], ["Ga", 0.0091, 0.0074, 0.9972], ["Ga", 0.1646, 0.3266, 0.0014], ["Ga", 0.3373, 0.6733, 0.002], ["Ga", 0.3396, 0.1689, 0.0026], ["Ga", 0.4996, 0.5009, 0.9984], ["Ga", 0.6715, 0.833, 0.9961], ["Ga", 0.5051, 0.0014, 0.0004], ["Ga", 0.6778, 0.3403, 0.9992], ["Ga", 0.8364, 0.6655, 0.0002], ["Ga", 0.8396, 0.1727, 0.9964], ["N", 0.1689, 0.6674, 0.0152], ["N", 0.337, 0.9995, 0.0143], ["N", 0.1711, 0.1638, 0.0153], ["N", 0.3336, 0.4998, 0.0131], ["N", 0.5095, 0.8375, 0.014], ["N", 0.509, 0.3393, 0.013], ["N", 0.6679, 0.6646, 0.0125], ["N", 0.8389, 0.0037, 0.0104], ["N", 0.6716, 0.1702, 0.0127], ["N", 0.8404, 0.5031, 0.0145], ["N", 0.0002, 0.8365, 0.0134], ["N", 0.0001, 0.3324, 0.0151], ["Ga", 0.1665, 0.6661, 0.0569], ["Ga", 0.3341, 0.9998, 0.0565], ["Ga", 0.166, 0.1653, 0.0567], ["Ga", 0.3334, 0.4995, 0.0559], ["Ga", 0.5025, 0.8345, 0.056], ["Ga", 0.5022, 0.3352, 0.0559], ["Ga", 0.6666, 0.6667, 0.0553], ["Ga", 0.8343, 0.0009, 0.0542], ["Ga", 0.6683, 0.1676, 0.0554], ["Ga", 0.8342, 0.5004, 0.0563], ["Ga", 0.9996, 0.8343, 0.0558], ["Ga", 0.9991, 0.3325, 0.0564], ["N", 0.0, 0.5, 0.0701], ["N", 0.1667, 0.8333, 0.0701], ["N", 0.0, 0.0, 0.0701], ["N", 0.1667, 0.3333, 0.0701], ["N", 0.3333, 0.6667, 0.0701], ["N", 0.3333, 0.1667, 0.0701], ["N", 0.5, 0.5, 0.0701], ["N", 0.6667, 0.8333, 0.0701], ["N", 0.5, 0.0, 0.0701], ["N", 0.6667, 0.3333, 0.0701], ["N", 0.8333, 0.6667, 0.0701], ["N", 0.8333, 0.1667, 0.0701], ["Ga", 0.0, 0.5, 0.1125], ["Ga", 0.1667, 0.8333, 0.1125], ["Ga", 0.0, 0.0, 0.1125], ["Ga", 0.1667, 0.3333, 0.1125], ["Ga", 0.3333, 0.6667, 0.1125], ["Ga", 0.3333, 0.1667, 0.1125], ["Ga", 0.5, 0.5, 0.1125], ["Ga", 0.6667, 0.8333, 0.1125], ["Ga", 0.5, 0.0, 0.1125], ["Ga", 0.6667, 0.3333, 0.1125], ["Ga", 0.8333, 0.6667, 0.1125], ["Ga", 0.8333, 0.1667, 0.1125], ["N", 0.1667, 0.6667, 0.1263], ["N", 0.3333, 1.0, 0.1263], ["N", 0.1667, 0.1667, 0.1263], ["N", 0.3333, 0.5, 0.1263], ["N", 0.5, 0.8333, 0.1263], ["N", 0.5, 0.3333, 0.1263], ["N", 0.6667, 0.6667, 0.1263], ["N", 0.8333, 1.0, 0.1263], ["N", 0.6667, 0.1667, 0.1263], ["N", 0.8333, 0.5, 0.1263], ["N", 0.0, 0.8333, 0.1263], ["N", 1.0, 0.3333, 0.1263], ["Ga", 0.1667, 0.6667, 0.1687], ["Ga", 0.3333, 1.0, 0.1687], ["Ga", 0.1667, 0.1667, 0.1687], ["Ga", 0.3333, 0.5, 0.1687], ["Ga", 0.5, 0.8333, 0.1687], ["Ga", 0.5, 0.3333, 0.1687], ["Ga", 0.6667, 0.6667, 0.1687], ["Ga", 0.8333, 1.0, 0.1687], ["Ga", 0.6667, 0.1667, 0.1687], ["Ga", 0.8333, 0.5, 0.1687], ["Ga", 0.0, 0.8333, 0.1687], ["Ga", 1.0, 0.3333, 0.1687], ["N", 0.0, 0.5, 0.1825], ["N", 0.1667, 0.8333, 0.1825], ["N", 0.0, 0.0, 0.1825], ["N", 0.1667, 0.3333, 0.1825], ["N", 0.3333, 0.6667, 0.1825], ["N", 0.3333, 0.1667, 0.1825], ["N", 0.5, 0.5, 0.1825], ["N", 0.6667, 0.8333, 0.1825], ["N", 0.5, 0.0, 0.1825], ["N", 0.6667, 0.3333, 0.1825], ["N", 0.8333, 0.6667, 0.1825], ["N", 0.8333, 0.1667, 0.1825], ["Ga", 0.0, 0.5, 0.2249], ["Ga", 0.1667, 0.8333, 0.2249], ["Ga", 0.0, 0.0, 0.2249], ["Ga", 0.1667, 0.3333, 0.2249], ["Ga", 0.3333, 0.6667, 0.2249], ["Ga", 0.3333, 0.1667, 0.2249], ["Ga", 0.5, 0.5, 0.2249], ["Ga", 0.6667, 0.8333, 0.2249], ["Ga", 0.5, 0.0, 0.2249], ["Ga", 0.6667, 0.3333, 0.2249], ["Ga", 0.8333, 0.6667, 0.2249], ["Ga", 0.8333, 0.1667, 0.2249], ["N", 0.1667, 0.6667, 0.2388], ["N", 0.3333, 1.0, 0.2388], ["N", 0.1667, 0.1667, 0.2388], ["N", 0.3333, 0.5, 0.2388], ["N", 0.5, 0.8333, 0.2388], ["N", 0.5, 0.3333, 0.2388], ["N", 0.6667, 0.6667, 0.2388], ["N", 0.8333, 1.0, 0.2388], ["N", 0.6667, 0.1667, 0.2388], ["N", 0.8333, 0.5, 0.2388], ["N", 0.0, 0.8333, 0.2388], ["N", 1.0, 0.3333, 0.2388], ["H", 0.3333, 1.0, 0.2609], ["H", 0.1667, 0.1667, 0.2609], ["H", 0.3333, 0.5, 0.2609], ["H", 0.5, 0.8333, 0.2609], ["H", 0.6667, 0.6667, 0.2609], ["H", 0.6667, 0.1667, 0.2609], ["H", 0.8333, 0.5, 0.2609], ["H", 0.0, 0.8333, 0.2609], ["H", 1.0, 0.3333, 0.2609], ["In", 0.7801, 0.198, 0.8261], ["Al", 0.8954, 0.8378, 0.8114], ["O", 0.668, 0.9799, 0.6839], ["In", 0.1816, 0.6541, 0.6711], ["O", 0.0481, 0.0066, 0.8178], ["O", 0.9023, 0.9249, 0.6911], ["Al", 0.0972, 0.7163, 0.8252], ["Al", 0.1707, 0.1735, 0.6584], ["O", 0.6434, 0.5737, 0.737], ["O", 0.4581, 0.4837, 0.9566], ["O", 0.0369, 0.5597, 0.8027], ["O", 0.0418, 0.7822, 0.8573], ["O", 0.7809, 0.2521, 0.6976], ["In", 0.3459, 0.0375, 0.7428], ["Al", 0.6544, 0.807, 0.9217], ["O", 0.0002, 0.4754, 0.9609], ["Al", 0.823, 0.4875, 0.6613], ["In", 0.329, 0.8603, 0.9373], ["O", 0.8364, 0.2006, 0.9559], ["O", 0.5293, 0.05, 0.8974], ["O", 0.6625, 0.3182, 0.7435], ["Al", 0.3726, 0.5794, 0.9421], ["Al", 0.1655, 0.3209, 0.711], ["O", 0.3508, 0.7777, 0.7026], ["O", 0.1546, 0.815, 0.9622], ["O", 0.2392, 0.9885, 0.6997], ["O", 0.9929, 0.0175, 0.8821], ["O", 0.813, 0.7986, 0.8448], ["O", 0.6792, 0.8023, 0.9582], ["O", 0.2708, 0.8712, 0.8205], ["O", 0.825, 0.4974, 0.6987], ["O", 0.0412, 0.9815, 0.9563], ["O", 0.0302, 0.916, 0.7434], ["O", 0.0059, 0.0625, 0.6434], ["Al", 0.9025, 0.4634, 0.7774], ["O", 0.4879, 0.0911, 0.7833], ["Al", 0.6864, 0.1462, 0.6669], ["O", 0.4981, 0.0458, 0.6517], ["O", 0.6127, 0.4435, 0.7918], ["O", 0.3026, 0.5602, 0.8186], ["Al", 0.6701, 0.6705, 0.6598], ["O", 0.5664, 0.7897, 0.7353], ["Al", 0.9146, 0.8329, 0.8796], ["O", 0.9905, 0.5291, 0.6474], ["In", 0.6506, 0.1714, 0.9355], ["O", 0.2743, 0.259, 0.9166], ["O", 0.7491, 0.7707, 0.7863], ["In", 0.2021, 0.0001, 0.8423], ["Al", 0.3652, 0.4544, 0.8384], ["O", 0.3474, 0.6961, 0.9629], ["O", 0.9346, 0.3738, 0.7483], ["O", 0.2594, 0.6086, 0.7576], ["O", 0.7279, 0.8326, 0.6429], ["O", 0.76, 0.3203, 0.7955], ["Al", 0.4169, 0.1251, 0.8954], ["O", 0.5378, 0.566, 0.8434], ["O", 0.8616, 0.0968, 0.7966], ["Al", 0.5707, 0.2797, 0.7786], ["Al", 0.0089, 0.8118, 0.9454], ["Al", 0.8718, 0.5061, 0.9436], ["O", 0.2071, 0.8247, 0.7534], ["O", 0.7048, 0.3193, 0.6472], ["Al", 0.5079, 0.6086, 0.7245], ["O", 0.0013, 0.77, 0.7995], ["O", 0.7178, 0.9809, 0.9093], ["Al", 0.0221, 0.3333, 0.9443], ["Al", 0.5328, 0.8881, 0.7088], ["O", 0.2415, 0.3482, 0.6471], ["Al", 0.6292, 0.5894, 0.7766], ["Al", 0.1888, 0.343, 0.9017], ["Al", 0.4502, 0.9584, 0.809], ["O", 0.7088, 0.3674, 0.9588], ["O", 0.2764, 0.2927, 0.8202], ["Al", 0.8259, 0.9866, 0.666], ["O", 0.0053, 0.2471, 0.9085], ["Al", 0.3216, 0.9988, 0.6657], ["O", 0.3645, 0.1457, 0.862], ["Al", 0.0298, 0.7783, 0.7611], ["Al", 0.4358, 0.3299, 0.9384], ["Al", 0.6133, 0.9892, 0.8722], ["Al", 0.3845, 0.515, 0.6673], ["Al", 0.3766, 0.6532, 0.7851], ["O", 0.793, 0.0909, 0.862], ["O", 0.8086, 0.1263, 0.6451], ["O", 0.2748, 0.0145, 0.9186], ["O", 0.5189, 0.5237, 0.6436], ["In", 0.3317, 0.6612, 0.8763], ["O", 0.4536, 0.5554, 0.7699], ["O", 0.9935, 0.3256, 0.8432], ["O", 0.2347, 0.7436, 0.9012], ["O", 0.1534, 0.1678, 0.6957], ["In", 0.0472, 0.1858, 0.8261], ["O", 0.5021, 0.0072, 0.9603], ["Al", 0.0569, 0.6756, 0.8892], ["O", 0.207, 0.4668, 0.9275], ["O", 0.7874, 0.1055, 0.7468], ["In", 0.2798, 0.3268, 0.7751], ["O", 0.5703, 0.0453, 0.8372], ["O", 0.2927, 0.1235, 0.6461], ["O", 0.5397, 0.8075, 0.8626], ["O", 0.7949, 0.6227, 0.6475], ["O", 0.1022, 0.2602, 0.9656], ["O", 0.3255, 0.6221, 0.6484], ["O", 0.3434, 0.4625, 0.7064], ["O", 0.8906, 0.5936, 0.7559], ["Al", 0.0615, 0.9863, 0.7088], ["In", 0.6931, 0.9195, 0.7704], ["Al", 0.9499, 0.4182, 0.7095], ["O", 0.1082, 0.2447, 0.7455], ["Al", 0.6429, 0.7206, 0.8605], ["O", 0.089, 0.3435, 0.7924], ["O", 0.4925, 0.8353, 0.7924], ["O", 0.5564, 0.6533, 0.6874], ["O", 0.8711, 0.6555, 0.9602], ["O", 0.7342, 0.7511, 0.8949], ["Al", 0.2303, 0.7029, 0.7325], ["Al", 0.2006, 0.1008, 0.9381], ["Al", 0.6963, 0.183, 0.7308], ["O", 0.3912, 0.2334, 0.7597], ["O", 0.526, 0.0376, 0.7239], ["O", 0.2729, 0.4421, 0.8709], ["O", 0.0671, 0.3772, 0.6932], ["O", 0.928, 0.5261, 0.9079], ["O", 0.5287, 0.2749, 0.9165], ["O", 0.2138, 0.8359, 0.6478], ["Al", 0.9574, 0.2318, 0.7648], ["O", 0.0818, 0.607, 0.7107], ["O", 0.3406, 0.1913, 0.9634], ["Al", 0.8856, 0.0851, 0.8926], ["Al", 0.1117, 0.4761, 0.823], ["Al", 0.7462, 0.4967, 0.7313], ["O", 0.4732, 0.6863, 0.9136], ["O", 0.9982, 0.7897, 0.9084], ["O", 0.1357, 0.613, 0.8526]]}, "structure_after_r2scan": {"lattice_angstrom": [[9.567, 5.524, 0.0], [-9.567, 5.524, 0.0], [0.0, 0.0, 46.189]], "sites_fractional": [["Ga", 0.9985, 0.5016, 0.6082], ["Ga", 0.1696, 0.8322, 0.6086], ["Ga", 0.9987, 0.0052, 0.6064], ["Ga", 0.1757, 0.3395, 0.6082], ["Ga", 0.3345, 0.6632, 0.6088], ["Ga", 0.3308, 0.1634, 0.6067], ["Ga", 0.5009, 0.4991, 0.6049], ["Ga", 0.6714, 0.8363, 0.6052], ["Ga", 0.4992, 0.005, 0.6107], ["Ga", 0.6678, 0.3286, 0.6078], ["Ga", 0.83, 0.6647, 0.6072], ["Ga", 0.8348, 0.1644, 0.6071], ["N", 0.1683, 0.6656, 0.5944], ["N", 0.3339, 0.9987, 0.5938], ["N", 0.1694, 0.1706, 0.5928], ["N", 0.336, 0.5025, 0.5923], ["N", 0.4996, 0.8362, 0.5963], ["N", 0.5006, 0.3296, 0.5944], ["N", 0.6679, 0.6671, 0.592], ["N", 0.8341, 0.0014, 0.5913], ["N", 0.6657, 0.1633, 0.5936], ["N", 0.8318, 0.4991, 0.5934], ["N", 0.001, 0.8339, 0.5958], ["N", 0.004, 0.3358, 0.5956], ["Ga", 0.167, 0.6664, 0.5519], ["Ga", 0.334, 0.9997, 0.5516], ["Ga", 0.1673, 0.1677, 0.551], ["Ga", 0.3331, 0.5003, 0.5508], ["Ga", 0.4994, 0.8343, 0.5523], ["Ga", 0.5003, 0.3324, 0.5515], ["Ga", 0.6673, 0.6669, 0.5505], ["Ga", 0.8337, 0.0006, 0.5502], ["Ga", 0.6659, 0.1655, 0.5516], ["Ga", 0.833, 0.4997, 0.5513], ["Ga", 0.0003, 0.8334, 0.5521], ["Ga", 0.0009, 0.3338, 0.5521], ["N", 0.0, 0.5, 0.5374], ["N", 0.1667, 0.8333, 0.5374], ["N", 0.0, 0.0, 0.5374], ["N", 0.1667, 0.3333, 0.5374], ["N", 0.3333, 0.6667, 0.5374], ["N", 0.3333, 0.1667, 0.5374], ["N", 0.5, 0.5, 0.5374], ["N", 0.6667, 0.8333, 0.5374], ["N", 0.5, 0.0, 0.5374], ["N", 0.6667, 0.3333, 0.5374], ["N", 0.8333, 0.6667, 0.5374], ["N", 0.8333, 0.1667, 0.5374], ["Ga", 0.0, 0.5, 0.495], ["Ga", 0.1667, 0.8333, 0.495], ["Ga", 0.0, 0.0, 0.495], ["Ga", 0.1667, 0.3333, 0.495], ["Ga", 0.3333, 0.6667, 0.495], ["Ga", 0.3333, 0.1667, 0.495], ["Ga", 0.5, 0.5, 0.495], ["Ga", 0.6667, 0.8333, 0.495], ["Ga", 0.5, 0.0, 0.495], ["Ga", 0.6667, 0.3333, 0.495], ["Ga", 0.8333, 0.6667, 0.495], ["Ga", 0.8333, 0.1667, 0.495], ["N", 0.1667, 0.6667, 0.4811], ["N", 0.3333, 1.0, 0.4811], ["N", 0.1667, 0.1667, 0.4811], ["N", 0.3333, 0.5, 0.4811], ["N", 0.5, 0.8333, 0.4811], ["N", 0.5, 0.3333, 0.4811], ["N", 0.6667, 0.6667, 0.4811], ["N", 0.8333, 1.0, 0.4811], ["N", 0.6667, 0.1667, 0.4811], ["N", 0.8333, 0.5, 0.4811], ["N", 0.0, 0.8333, 0.4811], ["N", 1.0, 0.3333, 0.4811], ["Ga", 0.1667, 0.6667, 0.4388], ["Ga", 0.3333, 1.0, 0.4388], ["Ga", 0.1667, 0.1667, 0.4388], ["Ga", 0.3333, 0.5, 0.4388], ["Ga", 0.5, 0.8333, 0.4388], ["Ga", 0.5, 0.3333, 0.4388], ["Ga", 0.6667, 0.6667, 0.4388], ["Ga", 0.8333, 1.0, 0.4388], ["Ga", 0.6667, 0.1667, 0.4388], ["Ga", 0.8333, 0.5, 0.4388], ["Ga", 0.0, 0.8333, 0.4388], ["Ga", 1.0, 0.3333, 0.4388], ["N", 0.0, 0.5, 0.4249], ["N", 0.1667, 0.8333, 0.4249], ["N", 0.0, 0.0, 0.4249], ["N", 0.1667, 0.3333, 0.4249], ["N", 0.3333, 0.6667, 0.4249], ["N", 0.3333, 0.1667, 0.4249], ["N", 0.5, 0.5, 0.4249], ["N", 0.6667, 0.8333, 0.4249], ["N", 0.5, 0.0, 0.4249], ["N", 0.6667, 0.3333, 0.4249], ["N", 0.8333, 0.6667, 0.4249], ["N", 0.8333, 0.1667, 0.4249], ["Ga", 0.0, 0.5, 0.3825], ["Ga", 0.1667, 0.8333, 0.3825], ["Ga", 0.0, 0.0, 0.3825], ["Ga", 0.1667, 0.3333, 0.3825], ["Ga", 0.3333, 0.6667, 0.3825], ["Ga", 0.3333, 0.1667, 0.3825], ["Ga", 0.5, 0.5, 0.3825], ["Ga", 0.6667, 0.8333, 0.3825], ["Ga", 0.5, 0.0, 0.3825], ["Ga", 0.6667, 0.3333, 0.3825], ["Ga", 0.8333, 0.6667, 0.3825], ["Ga", 0.8333, 0.1667, 0.3825], ["N", 0.1667, 0.6667, 0.3687], ["N", 0.3333, 1.0, 0.3687], ["N", 0.1667, 0.1667, 0.3687], ["N", 0.3333, 0.5, 0.3687], ["N", 0.5, 0.8333, 0.3687], ["N", 0.5, 0.3333, 0.3687], ["N", 0.6667, 0.6667, 0.3687], ["N", 0.8333, 1.0, 0.3687], ["N", 0.6667, 0.1667, 0.3687], ["N", 0.8333, 0.5, 0.3687], ["N", 0.0, 0.8333, 0.3687], ["N", 1.0, 0.3333, 0.3687], ["H", 0.3333, 1.0, 0.3466], ["H", 0.1667, 0.1667, 0.3466], ["H", 0.3333, 0.5, 0.3466], ["H", 0.5, 0.8333, 0.3466], ["H", 0.6667, 0.6667, 0.3466], ["H", 0.6667, 0.1667, 0.3466], ["H", 0.8333, 0.5, 0.3466], ["H", 0.0, 0.8333, 0.3466], ["H", 1.0, 0.3333, 0.3466], ["Ga", 0.0031, 0.4982, 0.0012], ["Ga", 0.1638, 0.8307, 0.0019], ["Ga", 0.0054, 0.0058, 0.9976], ["Ga", 0.1604, 0.3249, 0.0014], ["Ga", 0.3341, 0.6723, 0.0021], ["Ga", 0.3361, 0.168, 0.0024], ["Ga", 0.4957, 0.4998, 0.9983], ["Ga", 0.6681, 0.8319, 0.9965], ["Ga", 0.5014, 1.0, 0.0004], ["Ga", 0.674, 0.3384, 0.9993], ["Ga", 0.833, 0.6639, 0.0004], ["Ga", 0.8355, 0.1707, 0.9967], ["N", 0.1656, 0.6662, 0.0152], ["N", 0.3334, 0.9984, 0.0141], ["N", 0.1679, 0.1628, 0.0154], ["N", 0.3302, 0.4985, 0.013], ["N", 0.5064, 0.8364, 0.014], ["N", 0.5056, 0.3383, 0.0129], ["N", 0.6646, 0.6633, 0.0124], ["N", 0.8357, 0.0022, 0.0107], ["N", 0.6682, 0.1687, 0.0128], ["N", 0.8371, 0.5015, 0.0145], ["N", 0.9969, 0.835, 0.0136], ["N", 0.9966, 0.3311, 0.0152], ["Ga", 0.1661, 0.6661, 0.0569], ["Ga", 0.3337, 0.9997, 0.0564], ["Ga", 0.1658, 0.1653, 0.0567], ["Ga", 0.3329, 0.4994, 0.0558], ["Ga", 0.5021, 0.8345, 0.056], ["Ga", 0.5018, 0.3351, 0.0558], ["Ga", 0.6662, 0.6665, 0.0553], ["Ga", 0.8339, 0.0008, 0.0544], ["Ga", 0.6678, 0.1673, 0.0554], ["Ga", 0.8339, 0.5002, 0.0564], ["Ga", 0.9992, 0.8342, 0.0559], ["Ga", 0.9987, 0.3325, 0.0565], ["N", 0.0, 0.5, 0.0701], ["N", 0.1667, 0.8333, 0.0701], ["N", 0.0, 0.0, 0.0701], ["N", 0.1667, 0.3333, 0.0701], ["N", 0.3333, 0.6667, 0.0701], ["N", 0.3333, 0.1667, 0.0701], ["N", 0.5, 0.5, 0.0701], ["N", 0.6667, 0.8333, 0.0701], ["N", 0.5, 0.0, 0.0701], ["N", 0.6667, 0.3333, 0.0701], ["N", 0.8333, 0.6667, 0.0701], ["N", 0.8333, 0.1667, 0.0701], ["Ga", 0.0, 0.5, 0.1125], ["Ga", 0.1667, 0.8333, 0.1125], ["Ga", 0.0, 0.0, 0.1125], ["Ga", 0.1667, 0.3333, 0.1125], ["Ga", 0.3333, 0.6667, 0.1125], ["Ga", 0.3333, 0.1667, 0.1125], ["Ga", 0.5, 0.5, 0.1125], ["Ga", 0.6667, 0.8333, 0.1125], ["Ga", 0.5, 0.0, 0.1125], ["Ga", 0.6667, 0.3333, 0.1125], ["Ga", 0.8333, 0.6667, 0.1125], ["Ga", 0.8333, 0.1667, 0.1125], ["N", 0.1667, 0.6667, 0.1263], ["N", 0.3333, 1.0, 0.1263], ["N", 0.1667, 0.1667, 0.1263], ["N", 0.3333, 0.5, 0.1263], ["N", 0.5, 0.8333, 0.1263], ["N", 0.5, 0.3333, 0.1263], ["N", 0.6667, 0.6667, 0.1263], ["N", 0.8333, 1.0, 0.1263], ["N", 0.6667, 0.1667, 0.1263], ["N", 0.8333, 0.5, 0.1263], ["N", 0.0, 0.8333, 0.1263], ["N", 1.0, 0.3333, 0.1263], ["Ga", 0.1667, 0.6667, 0.1687], ["Ga", 0.3333, 1.0, 0.1687], ["Ga", 0.1667, 0.1667, 0.1687], ["Ga", 0.3333, 0.5, 0.1687], ["Ga", 0.5, 0.8333, 0.1687], ["Ga", 0.5, 0.3333, 0.1687], ["Ga", 0.6667, 0.6667, 0.1687], ["Ga", 0.8333, 1.0, 0.1687], ["Ga", 0.6667, 0.1667, 0.1687], ["Ga", 0.8333, 0.5, 0.1687], ["Ga", 0.0, 0.8333, 0.1687], ["Ga", 1.0, 0.3333, 0.1687], ["N", 0.0, 0.5, 0.1825], ["N", 0.1667, 0.8333, 0.1825], ["N", 0.0, 0.0, 0.1825], ["N", 0.1667, 0.3333, 0.1825], ["N", 0.3333, 0.6667, 0.1825], ["N", 0.3333, 0.1667, 0.1825], ["N", 0.5, 0.5, 0.1825], ["N", 0.6667, 0.8333, 0.1825], ["N", 0.5, 0.0, 0.1825], ["N", 0.6667, 0.3333, 0.1825], ["N", 0.8333, 0.6667, 0.1825], ["N", 0.8333, 0.1667, 0.1825], ["Ga", 0.0, 0.5, 0.2249], ["Ga", 0.1667, 0.8333, 0.2249], ["Ga", 0.0, 0.0, 0.2249], ["Ga", 0.1667, 0.3333, 0.2249], ["Ga", 0.3333, 0.6667, 0.2249], ["Ga", 0.3333, 0.1667, 0.2249], ["Ga", 0.5, 0.5, 0.2249], ["Ga", 0.6667, 0.8333, 0.2249], ["Ga", 0.5, 0.0, 0.2249], ["Ga", 0.6667, 0.3333, 0.2249], ["Ga", 0.8333, 0.6667, 0.2249], ["Ga", 0.8333, 0.1667, 0.2249], ["N", 0.1667, 0.6667, 0.2388], ["N", 0.3333, 1.0, 0.2388], ["N", 0.1667, 0.1667, 0.2388], ["N", 0.3333, 0.5, 0.2388], ["N", 0.5, 0.8333, 0.2388], ["N", 0.5, 0.3333, 0.2388], ["N", 0.6667, 0.6667, 0.2388], ["N", 0.8333, 1.0, 0.2388], ["N", 0.6667, 0.1667, 0.2388], ["N", 0.8333, 0.5, 0.2388], ["N", 0.0, 0.8333, 0.2388], ["N", 1.0, 0.3333, 0.2388], ["H", 0.3333, 1.0, 0.2609], ["H", 0.1667, 0.1667, 0.2609], ["H", 0.3333, 0.5, 0.2609], ["H", 0.5, 0.8333, 0.2609], ["H", 0.6667, 0.6667, 0.2609], ["H", 0.6667, 0.1667, 0.2609], ["H", 0.8333, 0.5, 0.2609], ["H", 0.0, 0.8333, 0.2609], ["H", 1.0, 0.3333, 0.2609], ["In", 0.7656, 0.2023, 0.8266], ["Al", 0.8814, 0.8381, 0.8117], ["O", 0.6597, 0.9832, 0.6846], ["In", 0.1736, 0.6546, 0.6717], ["O", 0.0322, 0.0071, 0.8184], ["O", 0.8927, 0.9264, 0.6915], ["Al", 0.0862, 0.7199, 0.8252], ["Al", 0.1641, 0.1755, 0.6588], ["O", 0.6315, 0.5767, 0.7372], ["O", 0.4514, 0.4843, 0.9564], ["O", 0.0243, 0.5627, 0.803], ["O", 0.0306, 0.7828, 0.8575], ["O", 0.7708, 0.2559, 0.6979], ["In", 0.3327, 0.04, 0.743], ["Al", 0.6453, 0.8067, 0.9219], ["O", 0.9924, 0.4721, 0.9612], ["Al", 0.8158, 0.4902, 0.6614], ["In", 0.323, 0.8608, 0.937], ["O", 0.8286, 0.197, 0.9562], ["O", 0.5203, 0.0492, 0.8974], ["O", 0.6492, 0.3218, 0.7433], ["Al", 0.3643, 0.5788, 0.9419], ["Al", 0.1541, 0.3249, 0.7109], ["O", 0.3406, 0.7784, 0.7032], ["O", 0.1484, 0.8128, 0.9622], ["O", 0.2287, 0.9915, 0.6996], ["O", 0.9812, 0.0152, 0.8822], ["O", 0.7997, 0.7935, 0.8451], ["O", 0.6725, 0.8038, 0.9584], ["O", 0.2584, 0.876, 0.8207], ["O", 0.8142, 0.5011, 0.6988], ["O", 0.0359, 0.9799, 0.9567], ["O", 0.0237, 0.9235, 0.7438], ["O", 0.9997, 0.063, 0.6437], ["Al", 0.8898, 0.4674, 0.7777], ["O", 0.4764, 0.0943, 0.7833], ["Al", 0.6793, 0.1488, 0.6671], ["O", 0.4916, 0.0484, 0.6518], ["O", 0.5954, 0.4445, 0.792], ["O", 0.2911, 0.5599, 0.8188], ["Al", 0.6627, 0.6726, 0.6602], ["O", 0.5557, 0.7942, 0.7356], ["Al", 0.9036, 0.8304, 0.8797], ["O", 0.9836, 0.5326, 0.6475], ["In", 0.6438, 0.17, 0.9353], ["O", 0.2649, 0.2591, 0.9166], ["O", 0.7352, 0.7726, 0.7866], ["In", 0.1884, 0.0041, 0.8427], ["Al", 0.3516, 0.4516, 0.8387], ["O", 0.3412, 0.6956, 0.963], ["O", 0.9227, 0.3792, 0.7486], ["O", 0.2455, 0.6103, 0.7582], ["O", 0.7187, 0.8343, 0.6434], ["O", 0.7468, 0.3244, 0.7955], ["Al", 0.4088, 0.1254, 0.8952], ["O", 0.5231, 0.5597, 0.8455], ["O", 0.8473, 0.1007, 0.7967], ["Al", 0.5574, 0.2825, 0.7786], ["Al", 0.0029, 0.8103, 0.9455], ["Al", 0.8653, 0.5042, 0.9436], ["O", 0.1956, 0.8273, 0.7537], ["O", 0.699, 0.3218, 0.6473], ["Al", 0.4975, 0.6132, 0.7247], ["O", 0.9893, 0.7732, 0.7995], ["O", 0.7075, 0.9798, 0.9092], ["Al", 0.0132, 0.3299, 0.9447], ["Al", 0.5226, 0.8921, 0.7091], ["O", 0.2347, 0.3502, 0.6475], ["Al", 0.6165, 0.5919, 0.7766], ["Al", 0.1777, 0.3418, 0.9018], ["Al", 0.4372, 0.9617, 0.8092], ["O", 0.703, 0.3649, 0.9588], ["O", 0.2613, 0.2915, 0.82], ["Al", 0.8166, 0.9878, 0.6665], ["O", 0.9946, 0.2456, 0.9086], ["Al", 0.3141, 0.0004, 0.666], ["O", 0.3551, 0.1475, 0.862], ["Al", 0.0185, 0.7827, 0.7612], ["Al", 0.4282, 0.3307, 0.9379], ["Al", 0.6028, 0.9883, 0.8719], ["Al", 0.3772, 0.5173, 0.6675], ["Al", 0.3638, 0.6553, 0.7855], ["O", 0.7827, 0.0911, 0.8617], ["O", 0.8016, 0.1274, 0.6455], ["O", 0.2674, 0.0152, 0.9187], ["O", 0.5121, 0.5257, 0.6439], ["In", 0.3217, 0.6607, 0.876], ["O", 0.4419, 0.5598, 0.7698], ["O", 0.9793, 0.3281, 0.8433], ["O", 0.2271, 0.7456, 0.9009], ["O", 0.1435, 0.1717, 0.6959], ["In", 0.0312, 0.1869, 0.8259], ["O", 0.4948, 0.0084, 0.9604], ["Al", 0.0486, 0.6765, 0.889], ["O", 0.198, 0.4652, 0.9278], ["O", 0.7732, 0.1102, 0.7471], ["In", 0.2669, 0.3309, 0.7749], ["O", 0.558, 0.0457, 0.8374], ["O", 0.2868, 0.126, 0.6464], ["O", 0.5304, 0.8068, 0.8624], ["O", 0.7878, 0.6253, 0.6476], ["O", 0.095, 0.258, 0.9657], ["O", 0.319, 0.6246, 0.6486], ["O", 0.3329, 0.4659, 0.7065], ["O", 0.878, 0.598, 0.7561], ["Al", 0.053, 0.9898, 0.7089], ["In", 0.6799, 0.9241, 0.7712], ["Al", 0.9396, 0.4227, 0.71], ["O", 0.095, 0.2505, 0.7454], ["Al", 0.631, 0.7169, 0.8611], ["O", 0.0748, 0.3458, 0.7927], ["O", 0.4781, 0.8371, 0.7927], ["O", 0.5485, 0.6552, 0.6877], ["O", 0.866, 0.6539, 0.9605], ["O", 0.724, 0.7493, 0.8953], ["Al", 0.2187, 0.7054, 0.7331], ["Al", 0.1932, 0.1012, 0.9382], ["Al", 0.6824, 0.1862, 0.7306], ["O", 0.3757, 0.2342, 0.7599], ["O", 0.5126, 0.0409, 0.7234], ["O", 0.2574, 0.44, 0.8708], ["O", 0.057, 0.3831, 0.6931], ["O", 0.9215, 0.526, 0.9079], ["O", 0.5208, 0.2753, 0.9162], ["O", 0.2083, 0.8375, 0.6481], ["Al", 0.9438, 0.2362, 0.7648], ["O", 0.0707, 0.6113, 0.711], ["O", 0.3339, 0.193, 0.9633], ["Al", 0.8749, 0.0844, 0.8924], ["Al", 0.099, 0.4783, 0.8232], ["Al", 0.7349, 0.5009, 0.7313], ["O", 0.464, 0.6864, 0.9135], ["O", 0.9888, 0.7888, 0.9085], ["O", 0.1263, 0.6159, 0.8525]]}, "definitions": "The barrier for holes is the channel's valence edge less the insulator's, and that for electrons is the insulator's conduction edge less the channel's. By our own rule, the glass's valence edge passes over one filled level for every 20 anions, which in oxides usually puts it 0.2 to 0.7 eV under the highest, and with nitrogen can put it further. Its conduction edge passes over up to as many empty levels that are spread over fewer than ten atoms.", "run_times": ["r²SCAN and HSE06 on the channel's crystal (4 atoms): 11 s on 16 vCPUs (Intel Xeon).", "melt, quench and vibrations of the glass with PET-MAD, 6 runs (125 atoms): 2,620 to 3,454 s each on 4 vCPUs (AMD EPYC).", "r²SCAN relaxation of the glass in the DFT code, 6 runs (125 atoms): 129 to 639 s each on 16 vCPUs (AMD EPYC, Intel Xeon).", "levels of the glass in the DFT code, once with HSE06 and twice with dielectric-dependent PBE0, 6 runs (125 atoms): 150 to 293 s each on 16 vCPUs (AMD EPYC, Intel Xeon).", "melt and quench of the insulator on the channel with PET-MAD, 10 runs (302 atoms): 813 to 5,511 s each on 16 vCPUs (AMD EPYC, Intel Xeon).", "r²SCAN relaxation of the stack in the DFT code, 10 runs (392 atoms): 219 to 1,304 s each on 16 vCPUs (AMD EPYC, Intel Xeon)."]}